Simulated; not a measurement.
{"formula": "CoSe2", "space_group": "Pa-3", "property": "sound speeds, the Debye temperature, and rough estimates of the thermal conductivity", "method": {"name": "Christoffel's equation for sound, starting from the crystal as relaxed in revTPSS", "program": "VASP 6.6.1", "in_general": "The elastic constants, from strained cells in the ground state's own method, give the speeds and the Debye temperature. Cahill's model gives the conductivity of a glass, and Slack's formula a rough one for the crystal, with no scattering calculated and the anharmonicity guessed from Poisson's ratio. In our test on 51 measured crystals, with r²SCAN's elastic constants, Slack's was typically off by a factor of 2.6, either way. The ground state's own program gives the stresses. Our own scripts fit the elastic constants to them, and apply the published formulas.", "caveats": ["The ground state's runs didn't search the filling of the open d or f shell, so a state of lower energy, perhaps with a gap, may have been missed."]}, "values": {"longitudinal_sound_speed_of_a_polycrystal_in_km/s": null, "shear_sound_speed_of_a_polycrystal_in_km/s": null, "Debye_mean_of_the_sound_speeds_in_km/s": null, "highest_sound_speed_in_any_direction_in_km/s": null, "lowest_sound_speed_in_any_direction_in_km/s": null, "acoustic_impedance_of_a_polycrystal_in_MRayl": null, "Debye_temperature_from_the_elastic_constants_in_K": null, "least_lattice_thermal_conductivity_at_300_K_by_Cahill's_model_in_W/(m_K)": null, "lattice_thermal_conductivity_at_300_K_by_Slack's_formula_in_W/(m_K)": null}, "structure": {"cell": {"a": 5.787}, "sites": [["Co", "4a", 0, 0, 0], ["Se", "8c", 0.3738, 0.3738, 0.3738]], "relaxed_in": "revTPSS", "starting_structure": "a measured one from the Crystallography Open Database"}, "notes_on_the_results": {"notes": ["Sound, from the elastic constants by VASP's revTPSS: not settled. A strained cell lies 1.8 meV per atom lower than it would if its stress were linear in the strain, so the stresses give no reliable elastic constants. That can happen where a strain lets an open shell's orbitals or spins settle into another state, or where the crystal is near an instability."]}, "run_times": {"this_calculation": ["The learned potential PET-OMat, finite-difference Hessian to precondition DFT's relaxation, 3 runs (12 atoms): 10 to 11 s each on 4 vCPUs (AMD EPYC), summing to 31 s.", "VASP, revTPSS relaxation in a fixed cell for the elastic constants, 2 runs (12 atoms, 10×10×10 k-mesh, spin-polarised, 3 steps): 35 to 37 min each on 32 vCPUs.", "VASP, revTPSS relaxation in a fixed cell for the elastic constants (12 atoms, 10×10×10 k-mesh, spin-polarised, 2 steps): 23 min on 16 vCPUs (AMD EPYC).", "Together these used 45 vCPU-hours."]}}